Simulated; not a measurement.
{"formula": "Gd2Fe17", "space_group": "R-3m", "property": "orbital make-up of the electronic states", "method": {"name": "r²SCAN, with Löwdin's projections of the states", "program": "our DFT code", "known_error": "In our tests on 61 crystals, our DFT code and VASP agreed within 0.05 eV on a centre and 1 point on a share nine times in ten, but another choice of orbitals often changes a share by 10 to 60% of itself, and typically moves a centre by 0.1 eV, or by 0.3 for an early metal's d and 0.7 for a metal's p."}, "notes": ["Our DFT code projects the states on free atoms' orbitals, made orthogonal by Löwdin's method, and our own script averages over energy, so counts and shares are approximate.", "A shell's centre is the mean energy of the middle 80% of its filled states, over all its element's atoms, and its marks are the means around their 10% and 90% points. Its count includes its share of the bonds, so a formally empty shell has one too.", "r²SCAN puts Gd's filled 4f states about 3 eV too high, and its empty ones too low.", "Energies are from the Fermi level, and states are counted down to −12 eV, or −17 for Gd 5d. A shell may have gaps between its marks, so its centre is a mean and needn't be a level. Weight in a distant band can pull a mark far out, and the centre too.", "Densities of states are of both spins, and are converged to about 5%, except beside narrow peaks and in dips. Those at the Fermi level are averaged over about 0.1 eV, so beside a steep edge they take in its tail.", "The rest of the states lies in shells that aren't named, such as most elements' outer s, or in no orbital, as between the atoms. Most metals' empty p shells aren't projected on, so their neighbours' counts and shares take in part of that weight.", "The d shell of Gd is wide enough to take in part of the neighbours' states, so its weight in the filled states and at the Fermi level can be too high.", "These states are calculated without spin–orbit coupling, which would split Gd 4f.", "The remaining notes are on the crystal's structure and ground state.", "r²SCAN puts the magnetic metals Cr, Fe and Co too low in energy beside many of their compounds, so one that has been made can seem unstable, most of all where that element is among its competing phases.", "r²SCAN can give a metal moments that are too large, or that the real one lacks, and can choose the wrong order."], "values": {"filled_shells": {"Gd 5d": {"electrons_per_atom": 2.6, "centre_eV": -2.21, "lower_mark_eV": -4.7, "upper_mark_eV": -0.5}, "Gd 4f": {"electrons_per_atom": 7.0, "centre_eV": -4.6, "lower_mark_eV": -4.7, "upper_mark_eV": -4.6}, "Fe 3d": {"electrons_per_atom": 6.7, "centre_eV": -2.45, "lower_mark_eV": -4.3, "upper_mark_eV": -0.8}}, "states_at_the_fermi_level_per_eV_per_atom": 0.47, "mean_states_per_eV_per_atom_in_ranges_from_the_fermi_level": {"−1.5 to 0 eV": 1.36, "−0.3 to 0 eV": 0.61, "0 to 0.3 eV": 0.43, "0 to 1.5 eV": 0.7}, "shares_at_the_fermi_level_percent": {"Fe 3d": 74, "Gd 5d": 6, "the rest": 20}, "states_at_the_fermi_level_per_eV_per_atom_of_its_element": {"Gd 5d": 0.29, "Gd 4f": 0.012, "Fe 3d": 0.39}}, "structure": {"cell": {"a": 8.582, "c": 12.369}, "sites": [["Gd", "6c", 0, 0, 0.3402], ["Fe", "6c", 0, 0, 0.0966], ["Fe", "9d", 0.5, 0, 0.5], ["Fe", "18f", 0.2918, 0, 0], ["Fe", "18h", 0.166, 0.834, 0.1783]], "relaxed_in": "r²SCAN", "starting_structure": "a measured one from the Crystallography Open Database"}, "ground_state": {"method": "r²SCAN", "program": "our DFT code", "energy_above_hull_meV_per_atom": 5, "magnetic_order": "ferrimagnetic"}, "notes_on_the_results": {"notes": ["Within 1.5 eV of the Fermi level the density of states, per eV and atom and averaged over about 0.1 eV, is highest (2.00) at −1.40 eV. Within 1.5 eV of the Fermi level it is lowest (0.38) at +0.10 eV."]}, "run_times": {"this_property": ["Our DFT code, r²SCAN single point with density of states (19 atoms, 6×6×6 k-mesh, 11×11×11 k-mesh for the density of states, spin-polarised): 2.0 min on 16 vCPUs (AMD EPYC)."]}}